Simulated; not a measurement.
{"formula": "Y6As2TeSe3", "space_group": "C2/m", "property": "optical response and colour of a metal", "method": {"name": "r²SCAN+rVV10", "program": "dft", "known_error": "In our tests on 21 metals, its reflectance near 633 nm missed the measured one by 4 percentage points in the median, but by 19 to 28 in copper, TiN and AuAl₂, and in an earlier test by 38 in VN."}, "notes": ["The spectrum is that of independent particles, without local fields or spin–orbit coupling. The free electrons' damping isn't calculated, but taken as 0.1 eV. The transitions between bands are smeared by 0.1 eV, and their lifetimes, which would smooth peaks and dips, are left out.", "A reflectance is a flat surface's at normal incidence, and the colour is that of its mirror reflection in daylight. They and ε are means over polarisations. The film is free-standing and has that mean ε, and the sunlight is AM1.5G. The sphere is far smaller than the wavelength, and a value for a range is a mean over photon energy. The dip is the lowest clear local minimum from 390 to 750 nm, and its place is only rough.", "The lowest plasmon is taken as the first energy at which ε₁ rises through zero with an ε₂ under 2, or under 5 if that zero is sharp. The strongest peak of energy loss can lie far higher."], "values": {"unscreened_plasma_energy_of_free_electrons_eV": 3.49, "least_unscreened_plasma_energy_over_polarisations_eV": 2.93, "polarisation_of_plasmon_and_onset": "in the direction in which the crystal conducts best", "lowest_plasmon_eV": 1.96, "interband_onset_eV": null, "width_of_clear_window_above_plasmon_eV": 0.0, "reflectance_percent": {"450 nm": 20, "550 nm": 11, "633 nm": 21, "650 nm": 28}, "permittivity_at_633_nm": {"ε1": -0.08, "ε2": 2.0}, "dip_in_reflectance": {"wavelength_nm": 580, "reflectance_percent": 9}, "interband_ε2": {"0.5 eV": 82, "0.75 eV": 22, "1 eV": 8.5, "1.25 eV": 4.7, "1.5 eV": 2.9, "2 eV": 1.7, "3 eV": 3.9, "5 eV": 8.2}, "plasmonic_quality_−ε1/ε2_at_633_nm": 0.04, "colour_CIELAB": {"L*": 43, "a*": 11, "b*": -14, "C*": 18}, "sunlight_absorbed_by_an_opaque_piece_percent": 49, "daylight_through_a_10_nm_film_percent": 79, "width_of_hyperbolic_range_eV": 0.0, "absorption_of_a_small_sphere_in_water_um2_per_um3": {"400 to 700 nm": 16, "700 to 1350 nm": 24}, "mean_interband_ε2_from_800_to_2500_nm": 17}, "structure": {"cell": {"a": 17.964, "b": 4.119, "c": 8.264, "beta": 102.87}, "sites": [["Y", "4i", 0.1706, 0, 0.5772], ["Y", "4i", 0.1747, 0, 0.1011], ["Y", "4i", 0.4937, 0, 0.728], ["As", "4i", 0.3327, 0, 0.6656], ["Te", "2a", 0, 0, 0], ["Se", "2c", 0, 0, 0.5], ["Se", "4i", 0.3379, 0, 0.1659]], "relaxed_in": "r²SCAN+rVV10", "starting_structure": "a calculated one from the Alexandria database"}, "ground_state": {"method": "r²SCAN+rVV10", "program": "dft", "energy_above_hull_meV_per_atom": 26, "magnetic_order": "none"}, "notes_on_the_results": {"notes": ["The free electrons' plasma energy is 3.49 eV (4.1 along b, 3.3 at 33° from a and 2.9 at 46° from c). The plasmon is given for light polarised in the direction in which the crystal conducts best. With the transitions between bands, the lowest plasmon lies at 1.96 eV, where that polarisation's ε₁ rises through zero and ε₂, with the free electrons' part, is 1.3.", "Up to 8 eV, the mean ε₂ of the transitions between bands has a local peak of 8.6 at 6.0 eV. For light polarised in the direction in which the crystal conducts best, the ε₂ of the transitions between bands is already over 1 at 0.3 eV, the lowest energy that is looked at, so no onset is given. It is over 1 at the plasmon, so no clear window, in which it would stay under 1, opens there.", "At 633 nm, by axis, ε is −0.71 + 2.8i at 4° from c, 0.03 + 1.3i along b and 0.44 + 1.8i nearly perpendicular to the bc plane. Depending on the polarisation, the reflectance runs from 14 to 30%, a contrast of 16 points.", "Between 0.5 and 5 eV, a small sphere of it in water absorbs with its most prominent peak at 1.67 eV, where its cross-section for each volume is 77 μm² per μm³ and ε is −3.4 + 1.6i for the polarisation that absorbs most. The sphere's plasmon needs ε₁ near −3.5 and a small ε₂.", "From 6.48 eV to 7.07 eV, ε₁ is negative for one polarisation and positive for another, and that is the widest of several such stretches. But to count as hyperbolic it has to be larger in size than ε₂ in both, and no such range is 0.05 eV wide. Within that stretch it comes nearest at 6.74 eV, where ε is −0.62 + 7.5i along b and 0.60 + 7.3i at 33° from c."]}, "run_times": {"this_property": ["r²SCAN+rVV10 single point with independent-particle optics (12 atoms, 240 k-points, 120-point k-mesh for the optics, 195 bands, k·p interpolation between the k-points): 57 s on 16 vCPUs (AMD EPYC)."]}}